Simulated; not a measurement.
{"material": "Fddd TiSi₂(111) on P-3m1 Sc₂C(0001)", "family": "joints between two conductors", "design": {"substrate": "Sc2C", "film": "TiSi2", "fit": 1}, "method": "One abrupt interface between two stoichiometric slabs in vacuum, at 0 K, with the film strained to the substrate. Indices are on the axes of each space group's standard setting. Each crystal was relaxed beforehand in r²SCAN+rVV10 in VASP. The learned potential PET-MAD ranked its faces and endings, and with D3 chose the arrangement, and but for magnetic metals and some other magnets set the film's thinning and inner displacements and each slab's far face, which DFT holds as they are. r²SCAN+rVV10 in our DFT code (PAW, 480 eV, dipole correction) relaxed up to 6 Å on each side of the interface, and the same atoms of each slab alone, for up to three pairs of endings. The values are those of the pair with the highest work of separation less the cost of its two cuts, which is the potential's less what the bare slabs gain in DFT.", "check_against_measurements": {"summary": "The works were compared with published values for 30 pairs. The 6 pairs of solid elements, whose values rest on estimated surface energies, were 0.27 J/m² off (root mean square), but the 24 of a metal on a carbide, nitride or boride, mostly measured as liquid drops and then raised by 28% (the median by which the solid metals' calculated surface energies exceed their liquids' measured surface tensions), were 1.3 J/m² too high on average, and their differences hardly beat predicting none (1.15 against 1.26 J/m²). The work functions of 41 faces, nearly all of elements, were 0.31 eV off, and 0.11 eV too low on average. Works between other compounds, and the distance, are unchecked. About a fifth of the library was added after this comparison: most of its magnets, ordered alloys and semimetals, every crystal of over 24 atoms, and those with Pr, Nd or a noble gas.", "properties": {"work of separation": {"bar": "missed, with an error in a change of 1.18 J/m², against a bar of 0.45 and 1.44 for predicting no change", "least_change_taken_as_resolved": "1.45 J/m²"}, "contact potential": {"bar": "missed, with an error in a change of 0.41 eV, against a bar of 0.30 and 0.82 for predicting no change", "least_change_taken_as_resolved": "0.45 eV"}}}, "warnings": ["Nothing tests how far the two crystals would react in time, or whether this interface could be grown. Other faces, endings or oxygen contents can give very different values."], "caution": "Some of these results are doubtful; see the notes after them.", "substrate": {"formula": "Sc2C", "space_group": "P-3m1", "lattice_lengths_A": [3.322, 3.322, 5.645], "face": "(0001)", "cells_in_the_ending": 1, "outer_planes_before_relaxing": "Sc, C at 1.2 Å, Sc at 2.5 Å", "on_the_relaxed_bare_face": "each element's outermost atom lies at a depth of 0.0 Å for Sc and 1.1 Å for C", "bare_work_function_eV": 4.22}, "film": {"formula": "TiSi2", "space_group": "Fddd", "lattice_lengths_A": [4.777, 8.226, 8.508], "face": "(111)", "cells_in_the_ending": 1, "outer_planes_before_relaxing": "Si, Si at 0.9 Å, Ti at 1.3 Å, Ti at 2.2 Å (the cut goes through a plane of Si₂, and leaves it partly filled, with Si)", "on_the_relaxed_bare_face": "each element's outermost atom lies at a depth of 0.0 Å for Si and 1.0 Å for Ti", "note": "The lattice lengths are the unstrained crystal's, and the bare levels the strained film's.", "bare_work_function_eV": 4.58}, "fit": "3 cells of TiSi₂(111) on 7 of Sc₂C(0001), with [01-1] along [1-100], in 66.9 Å² and 135 atoms; the film is strained by +2.3% and −3.1% in the plane and +0.7% along its normal", "values": {"work_of_separation_J_per_m2": 2.91, "shortest_distance_across_A": 2.62, "contact_potential_eV": 0.36}, "standard_errors": {}, "definitions": {"work_of_separation_J_per_m2": "The energy to part the interface into two relaxed slabs, with the film still strained.", "shortest_distance_across_A": "The shortest distance between an atom of the substrate and one of the film.", "contact_potential_eV": "The film's work function less the substrate's, on the bare faces that join."}, "search": ["the learned potential PET-MAD, with D3's dispersion, relaxed 32 placings, and has a work of separation of 3.25 J/m² for this one", "Sc₂C ends, before relaxing and in one cell of its face, in Sc, C at 1.2 Å, Sc at 2.5 Å", "TiSi₂ ends, before relaxing and in one cell of its face, in Si, Si at 0.9 Å, Ti at 1.3 Å, Ti at 2.2 Å (the cut goes through a plane of Si₂, and leaves it partly filled, with Si)"], "other_endings": [], "bonding": "shortest distance across 2.62 Å (Si–Sc, the film's atom first); contacts within 1.17 times their covalent radii and 0.7 Å of both atoms' shortest: Si–Sc 20.9 per nm² at 2.62–3.28 Å, Ti–Sc 4.5 per nm² at 3.05–3.32 Å", "structure": {"cell_A": [[0.0, 5.754, 0.0], [-11.628, -2.877, 0.0], [0.0, 0.0, 43.2]], "symbols": "Sc C Sc Sc C Sc Sc C Sc Sc C Sc Sc C Sc Sc C Sc Sc C Sc Sc C Sc Sc C Sc Sc C Sc Sc C Sc Sc C Sc Sc C Sc Sc C Sc Sc C Sc Sc C Sc Sc C Sc Sc C Sc Sc C Sc Sc C Sc Sc C Sc Si Si Ti Ti Si Si Si Si Ti Ti Si Si Si Si Ti Ti Si Si Si Si Ti Ti Si Si Si Si Ti Ti Si Si Si Si Ti Ti Si Si Si Si Ti Ti Si Si Si Si Ti Ti Si Si Si Si Ti Ti Si Si Si Si Ti Ti Si Si Si Si Ti Ti Si Si Si Si Ti Ti Si Si", "substrate_atoms": 63, "positions_from_the_learned_potential_A": [[-8.29, 0.95, 6.97], [-9.95, -0.01, 8.14], [-9.95, 1.91, 9.41], [-8.31, 0.96, 12.43], [-9.97, 0.0, 13.66], [-9.97, 1.92, 14.9], [-8.32, 2.86, 17.93], [-9.99, 1.91, 19.15], [-9.95, -1.88, 20.31], [-4.97, 0.95, 6.97], [-6.63, -0.01, 8.14], [-6.63, 1.91, 9.41], [-4.98, 0.96, 12.43], [-6.64, 0.0, 13.66], [-6.64, 1.92, 14.9], [-5.02, 2.85, 17.87], [-6.64, 1.91, 19.12], [-6.61, 3.81, 20.34], [-6.63, 3.83, 6.97], [-8.29, 2.87, 8.14], [-8.29, -0.97, 9.41], [-6.64, 3.84, 12.43], [-8.31, 2.88, 13.66], [-8.31, -0.96, 14.9], [-6.67, 0.02, 17.9], [-8.3, -0.96, 19.12], [-8.3, 0.97, 20.39], [-1.65, 0.95, 6.97], [-3.31, -0.01, 8.14], [-3.31, 1.91, 9.41], [-1.66, 0.96, 12.43], [-3.32, 0.0, 13.66], [-3.32, 1.92, 14.9], [-1.64, 2.87, 17.9], [-3.34, 1.89, 19.06], [-3.38, 3.87, 20.22], [-3.31, 3.83, 6.97], [-4.97, 2.87, 8.14], [-4.97, -0.97, 9.41], [-3.32, 3.84, 12.43], [-4.98, 2.88, 13.66], [-4.98, -0.96, 14.9], [-3.33, 0.0, 17.86], [-5.01, -0.95, 19.03], [-4.96, 0.96, 20.38], [-9.95, -1.93, 6.97], [-11.61, 2.87, 8.14], [-11.61, -0.97, 9.41], [-9.97, -1.92, 12.43], [0.0, 0.0, 13.66], [-0.0, 1.92, 14.9], [-9.99, 0.03, 17.95], [-0.01, 1.93, 19.15], [-0.08, 3.8, 20.48], [-11.61, 0.95, 6.97], [-1.65, 2.87, 8.14], [-1.65, 4.79, 9.41], [-0.0, 3.84, 12.43], [-1.66, 2.88, 13.66], [-1.66, 4.8, 14.9], [-11.62, 2.86, 17.93], [-1.65, 4.78, 19.07], [-1.67, 0.93, 20.32], [-1.04, 4.76, 36.23], [-8.93, 2.44, 35.7], [-10.52, 0.62, 35.31], [-11.2, -2.18, 34.53], [-8.84, -1.28, 33.9], [-9.61, 1.66, 33.2], [-11.19, -0.22, 32.88], [-0.32, 5.63, 31.93], [-9.61, -2.12, 31.6], [-10.34, 0.83, 30.71], [-0.26, 1.76, 30.37], [-8.77, -1.09, 29.46], [-10.36, 2.79, 29.14], [-11.11, -0.06, 28.23], [-1.04, 0.87, 27.88], [-9.52, -1.93, 27.01], [-11.06, 1.83, 26.69], [-0.2, 1.9, 25.74], [-9.55, 0.03, 25.44], [-10.29, 2.97, 24.73], [-7.94, -1.89, 24.03], [-0.84, 1.02, 23.33], [-10.28, -0.71, 22.85], [-10.47, 2.48, 22.46], [-8.79, -1.0, 36.23], [-5.05, -0.43, 35.7], [-6.65, 3.5, 35.31], [-7.33, 0.7, 34.53], [-4.97, 1.6, 33.9], [-5.73, -1.21, 33.2], [-7.31, 2.65, 32.88], [-8.07, -0.12, 31.93], [-5.73, 0.76, 31.6], [-6.46, 3.71, 30.71], [-8.02, 1.76, 30.37], [-4.9, 1.78, 29.46], [-6.48, -0.09, 29.14], [-7.23, 2.81, 28.23], [-8.79, 0.87, 27.88], [-5.65, 0.94, 26.98], [-7.18, -1.06, 26.69], [-7.93, 1.92, 25.73], [-5.65, 2.9, 25.36], [-6.44, 0.06, 24.7], [-4.07, 0.99, 24.05], [-8.64, 1.04, 23.38], [-6.4, 2.15, 22.71], [-6.53, -0.2, 22.38], [-4.92, 1.88, 36.23], [-1.18, 2.44, 35.7], [-2.77, 0.62, 35.31], [-3.45, 3.58, 34.53], [-1.09, 4.48, 33.9], [-1.86, 1.66, 33.2], [-3.44, -0.22, 32.88], [-4.19, 2.76, 31.93], [-1.85, 3.63, 31.6], [-2.59, 0.83, 30.71], [-4.14, 4.64, 30.37], [-1.02, 4.66, 29.46], [-2.6, 2.79, 29.14], [-3.36, -0.06, 28.23], [-4.91, 3.75, 27.88], [-1.77, 3.81, 26.99], [-3.32, 1.83, 26.68], [-4.07, -0.96, 25.7], [-1.79, 0.02, 25.39], [-2.56, 2.93, 24.69], [-0.18, 3.87, 24.16], [-4.72, 3.91, 23.25], [-2.53, 5.11, 22.59], [-2.52, 2.64, 22.38]], "relaxed_positions_A": [[-8.29, 0.95, 6.97], [-9.95, -0.01, 8.14], [-9.95, 1.91, 9.41], [-8.31, 0.96, 12.43], [-9.97, 0.0, 13.66], [-9.97, 1.92, 14.9], [-8.33, 2.86, 17.92], [-9.99, 1.9, 19.16], [-9.99, -1.89, 20.29], [-4.97, 0.95, 6.97], [-6.63, -0.01, 8.14], [-6.63, 1.91, 9.41], [-4.98, 0.96, 12.43], [-6.64, 0.0, 13.66], [-6.64, 1.92, 14.9], [-5.02, 2.86, 17.87], [-6.67, 1.91, 19.14], [-6.64, 3.82, 20.34], [-6.63, 3.83, 6.97], [-8.29, 2.87, 8.14], [-8.29, -0.97, 9.41], [-6.64, 3.84, 12.43], [-8.31, 2.88, 13.66], [-8.31, -0.96, 14.9], [-6.68, 0.0, 17.91], [-8.32, -0.96, 19.14], [-8.31, 0.94, 20.39], [-1.65, 0.95, 6.97], [-3.31, -0.01, 8.14], [-3.31, 1.91, 9.41], [-1.66, 0.96, 12.43], [-3.32, 0.0, 13.66], [-3.32, 1.92, 14.9], [-1.67, 2.87, 17.92], [-3.37, 1.89, 19.11], [-3.38, 3.86, 20.25], [-3.31, 3.83, 6.97], [-4.97, 2.87, 8.14], [-4.97, -0.97, 9.41], [-3.32, 3.84, 12.43], [-4.98, 2.88, 13.66], [-4.98, -0.96, 14.9], [-3.34, 0.0, 17.88], [-5.01, -0.97, 19.08], [-5.0, 0.96, 20.38], [-9.95, -1.93, 6.97], [-11.61, 2.87, 8.14], [-11.61, -0.97, 9.41], [-9.97, -1.92, 12.43], [0.0, 0.0, 13.66], [0.0, 1.92, 14.9], [-10.01, 0.02, 17.94], [-0.03, 1.92, 19.16], [-0.07, 3.81, 20.5], [-11.61, 0.95, 6.97], [-1.65, 2.87, 8.14], [-1.65, 4.79, 9.41], [0.0, 3.84, 12.43], [-1.66, 2.88, 13.66], [-1.66, 4.8, 14.9], [-11.64, 2.86, 17.94], [-1.67, 4.78, 19.12], [-1.7, 0.94, 20.35], [-1.04, 4.76, 36.3], [-8.92, 2.45, 35.77], [-10.51, 0.62, 35.38], [-11.2, -2.17, 34.61], [-8.83, -1.27, 33.97], [-9.6, 1.67, 33.28], [-11.18, -0.22, 32.95], [-0.31, 5.64, 32.01], [-9.6, -2.11, 31.67], [-10.33, 0.84, 30.79], [-0.26, 1.77, 30.44], [-8.76, -1.09, 29.53], [-10.35, 2.79, 29.21], [-11.1, -0.06, 28.3], [-1.03, 0.88, 27.96], [-9.51, -1.93, 27.07], [-11.07, 1.84, 26.75], [-0.16, 1.91, 25.81], [-9.52, 0.04, 25.49], [-10.26, 2.96, 24.76], [-7.94, -1.88, 24.07], [-0.81, 1.02, 23.38], [-10.27, -0.67, 22.82], [-10.42, 2.52, 22.5], [-8.79, -0.99, 36.3], [-5.04, -0.43, 35.77], [-6.64, 3.5, 35.38], [-7.32, 0.7, 34.61], [-4.96, 1.61, 33.97], [-5.73, -1.21, 33.28], [-7.31, 2.66, 32.95], [-8.06, -0.12, 32.01], [-5.72, 0.76, 31.67], [-6.46, 3.71, 30.79], [-8.01, 1.77, 30.44], [-4.89, 1.79, 29.53], [-6.47, -0.08, 29.21], [-7.23, 2.82, 28.3], [-8.78, 0.88, 27.96], [-5.64, 0.94, 27.04], [-7.19, -1.05, 26.74], [-7.89, 1.93, 25.79], [-5.62, 2.9, 25.42], [-6.4, 0.05, 24.72], [-4.06, 0.99, 24.08], [-8.62, 1.06, 23.42], [-6.37, 2.17, 22.75], [-6.5, -0.19, 22.4], [-4.91, 1.89, 36.3], [-1.17, 2.45, 35.77], [-2.76, 0.62, 35.38], [-3.44, 3.58, 34.61], [-1.08, 4.48, 33.97], [-1.85, 1.67, 33.28], [-3.43, -0.22, 32.95], [-4.19, 2.76, 32.01], [-1.85, 3.64, 31.67], [-2.58, 0.84, 30.79], [-4.13, 4.64, 30.44], [-1.01, 4.67, 29.53], [-2.6, 2.79, 29.21], [-3.35, -0.06, 28.3], [-4.91, 3.75, 27.96], [-1.76, 3.81, 27.05], [-3.32, 1.83, 26.74], [-4.03, -0.95, 25.76], [-1.76, 0.02, 25.45], [-2.51, 2.91, 24.73], [-0.18, 3.88, 24.2], [-4.71, 3.92, 23.29], [-2.49, 5.09, 22.67], [-2.47, 2.66, 22.42]], "largest_force_eV_per_A": 0.041}, "notes_on_the_results": {"warnings": ["The joined cell has rearranged, moving an atom of Sc in Sc₂C by 2.0 Å, and another search could end elsewhere.", "Alone, the slab of Sc₂C has rearranged, moving an atom of Sc by 1.9 Å, much as in the joined cell. Its bare levels are that slab's, and the work is measured against it."]}, "run_times": ["structure search with the learned potential PET-MAD and D3 (135 atoms): 211 s on 16 vCPUs (AMD EPYC).", "r²SCAN+rVV10 relaxation of a slab in our DFT code, 2 runs (72 to 135 atoms): 144 to 339 s each on 16 vCPUs (AMD EPYC, Intel Xeon).", "r²SCAN+rVV10 single point of a slab in our DFT code, 2 runs (72 to 135 atoms): 71 to 294 s each on 16 vCPUs (AMD EPYC, Intel Xeon).", "r²SCAN+rVV10 relaxation of a slab in our DFT code (63 atoms): 227 s on 16 vCPUs (AMD EPYC).", "r²SCAN+rVV10 single point of a slab in our DFT code (63 atoms): 311 s on 16 vCPUs (Intel Xeon)."]}